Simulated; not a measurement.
{"series": "Responses to fields and strains: Hf0.5Zr0.5O2 with 2 Sn on cation sites and n uncompensated anion vacancies, in a cell of 32 formula units, stress-free", "what_changes": "the number n", "about": "These values are gathered from the members' own records, and the series may have further members that aren't given here. A pair of members is compared in the methods that have both. The methods disagree on it if two put it in opposite orders, each by more than any stated margin, and it's otherwise too close to tell if one is within that margin. Signs are counted likewise. A percentage is null where the mean size is within the margin. Agreement between methods doesn't show that they're right.", "quantities": [{"quantity": "the polar phase's mean static permittivity", "methods_and_checks": ["DFT, for one domain at 0 K, from structures that the learned potential PET-MAD proposed. Each functional has its own relaxations. Against measurements, the static permittivity of stress-free cells in r²SCAN+rVV10 had errors of −31 to +145% (8 values) in HfO2 and its alloys and −11 to +27% (6 values) in ZrO2 and its alloys."], "members": [{"member": "n = 0 (Hf15Zr15Sn2O64)", "r²SCAN+rVV10": 22.8, "r²SCAN": 23.7, "PBEsol": 24.1, "LDA": 22.5, "HSE06": 22.9}, {"member": "n = 1 (Hf15Zr15Sn2O63)", "r²SCAN+rVV10": 23.3, "r²SCAN": 24.2, "PBEsol": 24.7, "LDA": 23.3, "HSE06": 23.4}, {"member": "n = 2 (Hf15Zr15Sn2O62)", "r²SCAN+rVV10": 23.9, "r²SCAN": 24.6, "PBEsol": 25.3, "LDA": 23.9, "HSE06": 23.7}], "agreement": {"margin": 0.2, "all methods": {"on_each_member's_sign": {"agree": 3, "disagree": 0}, "on_each_pair's_order": {"agree": 3, "disagree": 0}}, "r²SCAN against r²SCAN+rVV10": {"on_each_member's_sign": {"agree": 3, "disagree": 0}, "on_each_pair's_order": {"agree": 3, "disagree": 0}, "mean_difference": 0.833, "mean_absolute_difference_as_percent_of_the_mean_size": 3.6, "mean_absolute_difference_in_changes_between_members_as_percent_of_their_mean_size": 18.2}, "PBEsol against r²SCAN+rVV10": {"on_each_member's_sign": {"agree": 3, "disagree": 0}, "on_each_pair's_order": {"agree": 3, "disagree": 0}, "mean_difference": 1.37, "mean_absolute_difference_as_percent_of_the_mean_size": 5.9, "mean_absolute_difference_in_changes_between_members_as_percent_of_their_mean_size": 9.1}, "LDA against r²SCAN+rVV10": {"on_each_member's_sign": {"agree": 3, "disagree": 0}, "on_each_pair's_order": {"agree": 3, "disagree": 0}, "mean_difference": -0.1, "mean_absolute_difference_as_percent_of_the_mean_size": 0.4, "mean_absolute_difference_in_changes_between_members_as_percent_of_their_mean_size": 27.3}, "HSE06 against r²SCAN+rVV10": {"on_each_member's_sign": {"agree": 3, "disagree": 0}, "on_each_pair's_order": {"agree": 3, "disagree": 0}, "mean_difference": 0.0, "mean_absolute_difference_as_percent_of_the_mean_size": 0.6, "mean_absolute_difference_in_changes_between_members_as_percent_of_their_mean_size": 27.3}}}, {"quantity": "the polar phase's e33, in C/m²", "methods_and_checks": ["DFT, for one domain at 0 K, from structures that the learned potential PET-MAD proposed. Each functional has its own relaxations. Signs are for an axis along the polarisation, as counted from the fluorite structure. This quantity wasn't checked against measurements in HfO2 or ZrO2."], "members": [{"member": "n = 0 (Hf15Zr15Sn2O64)", "r²SCAN+rVV10": -1.8, "r²SCAN": -1.81, "PBEsol": -1.68, "LDA": -1.76, "HSE06": -1.83}, {"member": "n = 1 (Hf15Zr15Sn2O63)", "r²SCAN+rVV10": -1.51, "r²SCAN": -1.4, "PBEsol": -1.41, "LDA": -1.57, "HSE06": -1.39}, {"member": "n = 2 (Hf15Zr15Sn2O62)", "r²SCAN+rVV10": -1.32, "r²SCAN": -1.14, "PBEsol": -1.24, "LDA": -1.45, "HSE06": -1.11}], "agreement": {"margin": 0.015, "all methods": {"on_each_member's_sign": {"agree": 3, "disagree": 0}, "on_each_pair's_order": {"agree": 3, "disagree": 0}}, "r²SCAN against r²SCAN+rVV10": {"on_each_member's_sign": {"agree": 3, "disagree": 0}, "on_each_pair's_order": {"agree": 3, "disagree": 0}, "mean_difference": 0.0933, "mean_absolute_difference_as_percent_of_the_mean_size": 6.5, "mean_absolute_difference_in_changes_between_members_as_percent_of_their_mean_size": 39.6}, "PBEsol against r²SCAN+rVV10": {"on_each_member's_sign": {"agree": 3, "disagree": 0}, "on_each_pair's_order": {"agree": 3, "disagree": 0}, "mean_difference": 0.1, "mean_absolute_difference_as_percent_of_the_mean_size": 6.5, "mean_absolute_difference_in_changes_between_members_as_percent_of_their_mean_size": 8.3}, "LDA against r²SCAN+rVV10": {"on_each_member's_sign": {"agree": 3, "disagree": 0}, "on_each_pair's_order": {"agree": 3, "disagree": 0}, "mean_difference": -0.05, "mean_absolute_difference_as_percent_of_the_mean_size": 5.0, "mean_absolute_difference_in_changes_between_members_as_percent_of_their_mean_size": 35.4}, "HSE06 against r²SCAN+rVV10": {"on_each_member's_sign": {"agree": 3, "disagree": 0}, "on_each_pair's_order": {"agree": 3, "disagree": 0}, "mean_difference": 0.1, "mean_absolute_difference_as_percent_of_the_mean_size": 7.8, "mean_absolute_difference_in_changes_between_members_as_percent_of_their_mean_size": 50.0}}}, {"quantity": "the polar phase's d33 with its plane clamped, in pm/V", "methods_and_checks": ["DFT, for one domain at 0 K, from structures that the learned potential PET-MAD proposed. Each functional has its own relaxations. Signs are for an axis along the polarisation, as counted from the fluorite structure. This quantity wasn't checked against measurements in HfO2 or ZrO2."], "members": [{"member": "n = 0 (Hf15Zr15Sn2O64)", "r²SCAN+rVV10": -4.7, "r²SCAN": -4.77, "PBEsol": -4.56, "LDA": -4.6, "HSE06": -4.75}, {"member": "n = 1 (Hf15Zr15Sn2O63)", "r²SCAN+rVV10": -4.04, "r²SCAN": -3.77, "PBEsol": -3.93, "LDA": -4.25, "HSE06": -3.67}, {"member": "n = 2 (Hf15Zr15Sn2O62)", "r²SCAN+rVV10": -3.69, "r²SCAN": -3.17, "PBEsol": -3.64, "LDA": -4.13, "HSE06": -3.01}], "agreement": {"margin": 0.05, "all methods": {"on_each_member's_sign": {"agree": 3, "disagree": 0}, "on_each_pair's_order": {"agree": 3, "disagree": 0}}, "r²SCAN against r²SCAN+rVV10": {"on_each_member's_sign": {"agree": 3, "disagree": 0}, "on_each_pair's_order": {"agree": 3, "disagree": 0}, "mean_difference": 0.24, "mean_absolute_difference_as_percent_of_the_mean_size": 6.9, "mean_absolute_difference_in_changes_between_members_as_percent_of_their_mean_size": 58.4}, "PBEsol against r²SCAN+rVV10": {"on_each_member's_sign": {"agree": 3, "disagree": 0}, "on_each_pair's_order": {"agree": 3, "disagree": 0}, "mean_difference": 0.1, "mean_absolute_difference_as_percent_of_the_mean_size": 2.4, "mean_absolute_difference_in_changes_between_members_as_percent_of_their_mean_size": 8.9}, "LDA against r²SCAN+rVV10": {"on_each_member's_sign": {"agree": 3, "disagree": 0}, "on_each_pair's_order": {"agree": 3, "disagree": 0}, "mean_difference": -0.183, "mean_absolute_difference_as_percent_of_the_mean_size": 6.0, "mean_absolute_difference_in_changes_between_members_as_percent_of_their_mean_size": 53.5}, "HSE06 against r²SCAN+rVV10": {"on_each_member's_sign": {"agree": 3, "disagree": 0}, "on_each_pair's_order": {"agree": 3, "disagree": 0}, "mean_difference": 0.333, "mean_absolute_difference_as_percent_of_the_mean_size": 8.8, "mean_absolute_difference_in_changes_between_members_as_percent_of_their_mean_size": 72.3}}}, {"quantity": "the tetragonal phase's mean static permittivity", "methods_and_checks": ["DFT, for one domain at 0 K, from structures that the learned potential PET-MAD proposed. Each functional has its own relaxations. Against measurements, the static permittivity of stress-free cells in r²SCAN+rVV10 had errors of −31 to +145% (8 values) in HfO2 and its alloys and −11 to +27% (6 values) in ZrO2 and its alloys."], "members": [{"member": "n = 0 (Hf15Zr15Sn2O64)", "note": "In r²SCAN and HSE06 the tetragonal cell has distorted with the cell's own period, and only 57 to 60% of the Hf and Zr that could have eight bonds keep them. That can halve its permittivity. The other methods are in a less distorted form.", "r²SCAN+rVV10": 72.1, "r²SCAN": 38.3, "PBEsol": 69.7, "LDA": 52.5, "HSE06": 33.9}, {"member": "n = 1 (Hf15Zr15Sn2O63)", "note": "In r²SCAN and HSE06 the tetragonal cell has distorted with the cell's own period, and only 72 to 76% of the Hf and Zr that could have eight bonds keep them. That can halve its permittivity. The other methods are in a less distorted form.", "r²SCAN+rVV10": 56.9, "r²SCAN": 54.1, "PBEsol": 55.7, "LDA": 48.1, "HSE06": 51.9}, {"member": "n = 2 (Hf15Zr15Sn2O62)", "note": "In r²SCAN and HSE06 the tetragonal cell has distorted with the cell's own period, and only 58 to 76% of the Hf and Zr that could have eight bonds keep them. That can halve its permittivity.", "r²SCAN+rVV10": 43.3, "r²SCAN": 41.0, "PBEsol": 43.2, "LDA": 39.3, "HSE06": 34.8}], "agreement": {"margin": 0.5, "all methods": {"on_each_member's_sign": {"agree": 3, "disagree": 0}, "on_each_pair's_order": {"agree": 1, "disagree": 2}}, "r²SCAN against r²SCAN+rVV10": {"on_each_member's_sign": {"agree": 3, "disagree": 0}, "on_each_pair's_order": {"agree": 1, "disagree": 2}, "mean_difference": -13.0, "mean_absolute_difference_as_percent_of_the_mean_size": 22.6, "mean_absolute_difference_in_changes_between_members_as_percent_of_their_mean_size": 109.4}, "PBEsol against r²SCAN+rVV10": {"on_each_member's_sign": {"agree": 3, "disagree": 0}, "on_each_pair's_order": {"agree": 3, "disagree": 0}, "mean_difference": -1.23, "mean_absolute_difference_as_percent_of_the_mean_size": 2.1, "mean_absolute_difference_in_changes_between_members_as_percent_of_their_mean_size": 8.0}, "LDA against r²SCAN+rVV10": {"on_each_member's_sign": {"agree": 3, "disagree": 0}, "on_each_pair's_order": {"agree": 3, "disagree": 0}, "mean_difference": -10.8, "mean_absolute_difference_as_percent_of_the_mean_size": 18.8, "mean_absolute_difference_in_changes_between_members_as_percent_of_their_mean_size": 54.2}, "HSE06 against r²SCAN+rVV10": {"on_each_member's_sign": {"agree": 3, "disagree": 0}, "on_each_pair's_order": {"agree": 1, "disagree": 2}, "mean_difference": -17.2, "mean_absolute_difference_as_percent_of_the_mean_size": 30.0, "mean_absolute_difference_in_changes_between_members_as_percent_of_their_mean_size": 115.3}}}, {"quantity": "the monoclinic phase's mean static permittivity", "methods_and_checks": ["DFT, for one domain at 0 K, from structures that the learned potential PET-MAD proposed. Each functional has its own relaxations. Against measurements, the static permittivity of stress-free cells in r²SCAN+rVV10 had errors of −31 to +145% (8 values) in HfO2 and its alloys and −11 to +27% (6 values) in ZrO2 and its alloys."], "members": [{"member": "n = 0 (Hf15Zr15Sn2O64)", "r²SCAN+rVV10": 18.3, "r²SCAN": 18.7, "PBEsol": 19.2, "LDA": 18.3, "HSE06": 18.2}, {"member": "n = 1 (Hf15Zr15Sn2O63)", "r²SCAN+rVV10": 19.2, "r²SCAN": 19.5, "PBEsol": 20.2, "LDA": 19.2, "HSE06": 18.8}, {"member": "n = 2 (Hf15Zr15Sn2O62)", "r²SCAN+rVV10": 19.8, "r²SCAN": 20.0, "PBEsol": 21.0, "LDA": 20.3, "HSE06": 19.2}], "agreement": {"margin": 0.2, "all methods": {"on_each_member's_sign": {"agree": 3, "disagree": 0}, "on_each_pair's_order": {"agree": 3, "disagree": 0}}, "r²SCAN against r²SCAN+rVV10": {"on_each_member's_sign": {"agree": 3, "disagree": 0}, "on_each_pair's_order": {"agree": 3, "disagree": 0}, "mean_difference": 0.3, "mean_absolute_difference_as_percent_of_the_mean_size": 1.6, "mean_absolute_difference_in_changes_between_members_as_percent_of_their_mean_size": 13.3}, "PBEsol against r²SCAN+rVV10": {"on_each_member's_sign": {"agree": 3, "disagree": 0}, "on_each_pair's_order": {"agree": 3, "disagree": 0}, "mean_difference": 1.03, "mean_absolute_difference_as_percent_of_the_mean_size": 5.4, "mean_absolute_difference_in_changes_between_members_as_percent_of_their_mean_size": 20.0}, "LDA against r²SCAN+rVV10": {"on_each_member's_sign": {"agree": 3, "disagree": 0}, "on_each_pair's_order": {"agree": 3, "disagree": 0}, "mean_difference": 0.167, "mean_absolute_difference_as_percent_of_the_mean_size": 0.9, "mean_absolute_difference_in_changes_between_members_as_percent_of_their_mean_size": 33.3}, "HSE06 against r²SCAN+rVV10": {"on_each_member's_sign": {"agree": 3, "disagree": 0}, "on_each_pair's_order": {"agree": 3, "disagree": 0}, "mean_difference": -0.367, "mean_absolute_difference_as_percent_of_the_mean_size": 1.9, "mean_absolute_difference_in_changes_between_members_as_percent_of_their_mean_size": 33.3}}}]}